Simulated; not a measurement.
{"formula": "BaFe4InO7", "space_group": "P2_1", "property": "band gap and magnetic moments under pressure", "method": {"name": "r²SCAN+U (U = 2.5 eV on Fe), from cells of slightly less and more volume with the shape and atoms relaxed, at 0 K", "program": "dft", "known_error": "In our tests of r²SCAN on nine mostly stiff crystals without moments, the gap's dE/d ln V was on average 1.0 eV from the measured one and its dE/dP 7 meV per GPa, though a soft crystal's error per GPa can be many times that, and those tests say nothing of a magnet's slopes."}, "notes": ["The remaining notes are on the crystal's structure and ground state.", "In our tests on oxides, the gap in r²SCAN with a U missed measured ones by 0.5 eV on average, and was about as often too wide as too narrow.", "r²SCAN+U can choose the wrong magnetic order, or give one to a crystal that really has none.", "With a U, an order of the d orbitals can distort a crystal far more than it really does."], "caution": "The crystal's structure or ground state is in some doubt; see the notes after the results.", "values": {"gap_slope_with_pressure_meV_per_GPa": 22.8, "gap_slope_with_log_volume_eV": -2.77, "least_direct_gap_slope_with_log_volume_eV": -2.79, "log_moment_slope_with_log_volume": 0.13, "hydrostatic_bulk_modulus_GPa": 121}, "structure": {"cell": {"a": 6.211, "b": 8.991, "c": 6.247, "beta": 90.75}, "sites": [["Ba", "2a", 0.2363, 0, 0.271], ["Fe", "2a", 0.0023, 0.8733, 0.758], ["Fe", "2a", 0.2441, 0.6266, 0.9932], ["Fe", "2a", 0.2646, 0.6269, 0.5052], ["Fe", "2a", 0.4774, 0.8704, 0.7836], ["In", "2a", 0.2495, 0.2472, 0.7424], ["O", "2a", 0.0285, 0.7572, 0.4761], ["O", "2a", 0.0565, 0.2245, 0.0253], ["O", "2a", 0.2264, 0.4961, 0.7418], ["O", "2a", 0.2456, 0.0065, 0.7157], ["O", "2a", 0.2622, 0.5044, 0.2616], ["O", "2a", 0.4615, 0.7773, 0.0614], ["O", "2a", 0.4673, 0.2286, 0.466]], "relaxed_in": "r²SCAN+U (U = 2.5 eV on Fe)", "starting_structure": "a calculated one from the Materials Cloud three-dimensional crystals database, as copied in the data set Massive Atomic Diversity"}, "ground_state": {"method": "r²SCAN+U", "program": "dft", "energy_above_hull_meV_per_atom": 41, "band_gap_eV": 1.08, "magnetic_order": "ferrimagnetic"}, "notes_on_the_results": {"notes": ["With 2% less and more volume (steps of 0.02 in ln V), and the shape and atoms relaxed, in the same magnetic order, the pressure changes by +2.54 and −2.32 GPa, which is a bulk modulus of 121 GPa. Each 1% of volume changes a by 0.39%, b by 0.20% and c by 0.41%, and the angles too.", "The r²SCAN+U gap changes by +56 meV when squeezed and by −54 meV when stretched, so dE/d ln V is −2.77 eV and dE/dP is 22.8 meV per GPa.", "The least direct gap changes by +57 meV when squeezed and by −55 meV when stretched, so its dE/d ln V is −2.79 eV and its dE/dP is 23.0 meV per GPa.", "The integral of the spin density's size, which is 1.23 μB per atom, changes by −0.27% when squeezed and by +0.25% when stretched, so d ln m/d ln V is 0.13. The net moment doesn't change.", "The remaining notes are on the crystal's structure and ground state.", "The crystal's relaxation began in space group F-43m with 13 atoms in the primitive cell, and didn't keep that symmetry.", "The lowest calculated mixture of competing phases rests on the fitted energy of Fe, with which that metal's compounds are usually off by 0.1 eV for each of its atoms, and seldom by over 0.3. Alloys and other metal-rich compounds of Fe are left out in r²SCAN+U, and one of them might lower the mixture."]}, "run_times": {"this_property": ["r²SCAN+U relaxation in a fixed cell, 7 runs (26 atoms, 108 k-points, spin-polarised): from 2.4 min (4 steps) to 6.3 min (8 steps) on 16 vCPUs (AMD EPYC), summing to 30 min.", "r²SCAN+U single point with band energies, 3 runs (26 atoms, 108 k-points, bands at 57 k-points, spin-polarised): 82 to 92 s each on 16 vCPUs (AMD EPYC), summing to 4.4 min.", "Together these used 9.2 vCPU-hours."]}}